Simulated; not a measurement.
{"formula": "PtZnAl2", "space_group": "Cmcm", "property": "electric field gradients and quadrupole couplings", "method": {"name": "r²SCAN", "program": "dft", "known_error": "These runs use's own PAW data, which differ from the ground state's."}, "notes": ["The gradients are for atoms at rest. Vzz is the tensor's principal value of largest size. A coupling is the size of eQVzz/h, for the isotope's tabulated quadrupole moment Q (Stone, IAEA, INDC(NDS)-0833, 2021).", "Spin–orbit coupling is left out, which can move the gradients at and beside Pt. In our tests it moved some heavy elements' by next to nothing, and Bi's in Bi₂Se₃ by over half.", "We haven't compared a gradient at Pt with measurement, so the known error doesn't cover it."], "caution": "Some of these results are doubtful; see the notes after them.", "values": {"sites": {"Pt": {"Vzz_1e21_V_per_m2": 21.5, "asymmetry": 0.95, "Vzz_axis": "along a"}, "Zn": {"Vzz_1e21_V_per_m2": -7.01, "asymmetry": 0.37, "isotope": "67Zn", "quadrupole_coupling_size_MHz": 20.7, "highest_NQR_line_MHz": 6.05}, "Al": {"Vzz_1e21_V_per_m2": 1.6, "asymmetry": 0.89, "isotope": "27Al", "quadrupole_coupling_size_MHz": 5.66, "highest_NQR_line_MHz": 1.52}}}, "structure": {"cell": {"a": 3.244, "b": 9.488, "c": 8.109}, "sites": [["Pt", "4c", 0, 0.2383, 0.25], ["Zn", "4c", 0, 0.9604, 0.25], ["Al", "8f", 0, 0.3641, 0.5377]], "relaxed_in": "r²SCAN", "starting_structure": "a calculated one from the Alexandria database"}, "ground_state": {"method": "r²SCAN", "program": "dft", "energy_above_hull_meV_per_atom": 126, "magnetic_order": "none"}, "notes_on_the_results": {"notes": ["By Löwdin's projections in the DFT code, Pt's d orbitals hold 9.11 electrons, and dxy + dx²−y² − (dxz + dyz)/2 − dz² is −0.05, with z along the axis of Vzz. These counts move charge from anions to cations, so they compare only between sites with like neighbours, and to about 0.03 electron. A positive imbalance makes Vzz more positive, but uneven p orbitals, which aren't counted, often outweigh it.", "The gradient at Pt is what is left of large parts that cancel.", "At Zn and Al, a coarser mesh of k-points may change the gradient by up to a quarter, or by 0.04 × 10²¹ V/m² where it is small.", "Where the asymmetry is near 1, Vzz's sign and axis say little."]}, "run_times": {"this_property": ["r²SCAN single point with electric field gradients (8 atoms, 3,024 k-points): 41 s on 4 vCPUs (Intel Xeon).", "r²SCAN single point with electric field gradients on a coarser k-mesh as a check (8 atoms, 1,500 k-points): 27 s on 4 vCPUs (Intel Xeon).", "r²SCAN single point (8 atoms, 800 k-points): 41 s on 4 vCPUs (Intel Xeon).", "Together these used 7.3 vCPU-minutes."]}}